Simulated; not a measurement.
{"formula": "K2B12F12·2H2O", "space_group": "P2_1/c", "property": "relaxed structure and formation energy", "method": {"name": "r²SCAN", "program": "dft", "known_error": "On oxides and halides in our tests, it missed measured formation enthalpies by 0.07 eV per atom and volumes by 1% on average. Its competing phases and elements may have used any of our builds. Put on one zero, their energies agreed within 0.13 meV per atom in nine of ten, but about one magnetic run in fifty ended in another state."}, "notes": ["A learned potential took the relaxation's first steps, and DFT finished it. No distortion of lower symmetry was looked for, except any that an order of spins or orbitals brings, so the crystal may be unstable against one.", "The hull is built from a list of measured and predicted phases of these elements, in the same method. Most of those were relaxed by a learned potential and then loosely by DFT, which in a few left the potential's cell as it was.", "A label such as H1 counts that element's sites, in the structure's order.", "Our list of phases has no other structure of this formula, so none was compared.", "The gap in r²SCAN is typically 20 to 30% too narrow, by our tests."], "structure": {"cell": {"a": 7.309, "b": 11.26, "c": 9.195, "beta": 103.33}, "sites": [["K", "4e", 0.1254, 0.157, 0.438], ["H", "4e", 0.1939, 0.6188, 0.8494], ["H", "4e", 0.295, 0.6051, 1.0123], ["B", "4e", 0.2932, 0.0564, 0.0214], ["B", "4e", 0.3009, 0.5599, 0.3902], ["B", "4e", 0.3667, 0.5889, 0.5882], ["B", "4e", 0.3799, 0.0861, 0.8586], ["B", "4e", 0.489, 0.0398, 0.1768], ["B", "4e", 0.4976, 0.1474, 0.0342], ["O", "4e", 0.1762, 0.5884, 0.9436], ["F", "4e", 0.1288, 0.1101, 0.0364], ["F", "4e", 0.1428, 0.6072, 0.2966], ["F", "4e", 0.2591, 0.6605, 0.6578], ["F", "4e", 0.2703, 0.1581, 0.7499], ["F", "4e", 0.4789, 0.0748, 0.3192], ["F", "4e", 0.4875, 0.232, 0.5587]], "relaxed_in": "r²SCAN", "before_relaxation": {"source": "a measured one from the Crystallography Open Database", "space_group": "P2_1/c", "cell": {"a": 7.295, "b": 11.252, "c": 9.227, "beta": 103.73}, "sites": [["K", "4e", 0.1273, 0.156, 0.4381], ["H", "4e", 0.1747, 0.6167, 0.8516], ["H", "4e", 0.275, 0.6067, 0.9994], ["B", "4e", 0.2921, 0.0564, 0.0208], ["B", "4e", 0.2997, 0.5596, 0.3888], ["B", "4e", 0.3658, 0.5897, 0.5866], ["B", "4e", 0.3796, 0.0871, 0.8588], ["B", "4e", 0.489, 0.0389, 0.1771], ["B", "4e", 0.4979, 0.1475, 0.0356], ["O", "4e", 0.1691, 0.5889, 0.9398], ["F", "4e", 0.1273, 0.1102, 0.0352], ["F", "4e", 0.1405, 0.6065, 0.2947], ["F", "4e", 0.2577, 0.6623, 0.6539], ["F", "4e", 0.2698, 0.1597, 0.7508], ["F", "4e", 0.4785, 0.0726, 0.3193], ["F", "4e", 0.4883, 0.2317, 0.5602]]}}, "values": {"formation_energy_eV_per_atom": -1.829, "energy_above_hull_meV_per_atom": 214, "cohesive_energy_eV_per_atom": 5.0, "band_gap_eV": 3.06, "gap_is_direct": false, "least_direct_gap_eV": 3.08, "density_g_per_cm3": 2.13, "volume_Å3_per_atom": 11.5, "magnetic_order": "none", "dimensions_of_bonding": 3, "is_polar": false, "nearest_neighbours_Å": {"H–O": 0.97, "B–F": 1.38, "K–F": 2.62}, "neighbours": {"K": "6 F at 2.62 to 3.17 Å and 2 O at 2.78 and 2.79 Å [1 more F at 3.43 Å]", "H1": "1 O at 0.97 Å, facing 1 F at 1.98 Å (O–H···F 171°)", "H2": "1 O at 0.97 Å, facing 1 F at 2.02 Å (O–H···F 157°)", "B1, B2, B3, B4, B5 and B6": "1 F at 1.38 to 1.39 Å and 5 B at 1.78 to 1.80 Å", "O": "2 H at 0.97 Å (103° apart) and 2 K at 2.78 and 2.79 Å (K–O–K 100°)", "F1, F2 and F6": "1 B at 1.38 Å and 1 K at 2.62 to 2.77 Å", "F3": "1 B at 1.38 Å", "F4": "1 B at 1.39 Å and 2 K at 2.82 and 3.05 Å", "F5": "1 B at 1.39 Å and 1 K at 3.17 Å"}, "shortest_distances_of_other_pairs_Å": {"K–B": 3.45}, "lowest_mixture_of_other_formulas": [{"formula": "K2B12H12", "space_group": "Fm-3", "share_of_atoms": 0.271, "formation_energy_eV_per_atom": -0.409, "structure_is_from": "the Materials Project"}, {"formula": "KBF4", "space_group": "Pnma", "share_of_atoms": 0.25, "formation_energy_eV_per_atom": -3.254, "structure_is_from": "the Materials Project"}, {"formula": "BF3", "space_group": "P2_1/c", "share_of_atoms": 0.219, "formation_energy_eV_per_atom": -2.998, "structure_is_from": "the Materials Project"}, {"formula": "BOF", "space_group": "Pca2_1", "share_of_atoms": 0.133, "formation_energy_eV_per_atom": -2.761, "structure_is_from": "our own calculations"}, {"formula": "B6O", "space_group": "R-3m", "share_of_atoms": 0.128, "formation_energy_eV_per_atom": -0.753, "structure_is_from": "the Materials Project"}], "energy_above_that_mixture_meV_per_atom": 214}, "measured": ["Measured at 110 K: a = 7.295 Å, b = 11.252 Å, c = 9.227 Å and β = 103.73° (Peryshkov et al., Journal of the American Chemical Society, 2010; COD 4103153). The relaxed volume is 0.1% larger. In the measured cell, the relaxed fractional coordinates put every atom but H within 0.06 Å of its measured place, and every H within 0.17 Å. A measured place of H is often rough, above all where it was found with X-rays, which hardly see H and put it too near the atom that it is bonded to.", "Measured: volume 11.50 Å³/atom (110 K, diffraction)."], "notes_on_the_results": {"notes": ["The formation energy is relative to bcc K, H₂ molecules, α-rhombohedral B, O₂ molecules and F₂ molecules.", "The relaxed crystal is itself among the listed phases, one from the Materials Project, and the Materials Project or the COD lists a sample in its space group.", "No moments survive from a start with parallel spins.", "The band gap is indirect, from the zone-boundary point k = (0.5, 0, 0) to Γ. The least direct gap lies at Γ. Here k is in the reciprocal axes of the conventional cell."]}, "run_times": {"relaxation_and_ground_state": ["The learned potential PET-MAD, first guess at the structure, which DFT may not use (64 atoms): 18 s on 4 vCPUs (Intel Xeon).", "r²SCAN single point, 2 runs (64 atoms): 27 s (20 k-points, spin-polarised) and 62 s (60 k-points) on 16 vCPUs (Intel Xeon).", "r²SCAN relaxation (64 atoms, 20 k-points, 6 steps): 39 s on 16 vCPUs (Intel Xeon).", "r²SCAN single point with band energies, 2 runs (64 atoms, 12 k-points): 31 s (bands at 21 k-points) and 33 s (bands at 49 k-points) on 16 vCPUs (Intel Xeon).", "Together these used 52 vCPU-minutes."]}}